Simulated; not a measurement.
{"material": "Pt on 4H-SiC(0001)", "family": "contacts to silicon carbide", "design": {"semiconductor": "4H-SiC", "face": "(0001)", "contact": "Pt"}, "name": "Pt on 4H-SiC(0001)", "semiconductor": "4H-SiC", "semiconductor_face": "(0001)", "contact": "Pt", "contact_structure": "fcc", "contact_space_group": "Fm-3m", "spin": "none, so any magnetic order is left out", "terminating_element": null, "segregated_element": null, "method": "Periodic cells of alternating semiconductor and contact, each with two interfaces and its own orientation of the contact, which takes the strain. The learned potential PET-MAD chose each cell's endings and arrangement. Our DFT code then relaxed all but the semiconductor's middle in r²SCAN (PAW, 480 eV). A barrier joins r²SCAN's Fermi level to the bulk's HSE06 band edges through the electrostatic potential in that middle, with spin–orbit coupling in the valence edge. It is the named face's, and the interface energy is the mean of that face's and the opposite one's. The interface energy is against the bulk semiconductor and the strained contact, whose strain energy is the learned potential's, at the chemical potentials given, which are in the middle of any range that is left free, and against the pure element for any added atoms. That with no reservoir has each cell at the potentials that favour it least, of those that the two crystals allow. A relaxation has settled once its forces are under 0.12 eV/Å and the next step promises under 0.03 eV, or once they are under 0.35 eV/Å and two steps have gained under 0.03 eV.", "check_against_measurements": {"summary": "This method failed its comparison with measurements on such contacts. Against 8 published barriers of cleanly laid or reacted contacts on bare 6H-SiC, it was 0.39 eV off (root mean square), and 0.18 eV too high on average. Seven more, on oxygen-covered 3C-SiC, were 0.71 eV too low. Over all 15, the difference between two contacts was 0.51 eV off, which is worse than the 0.41 eV of predicting none, and had the right sign in only 12 of 23 pairs that differ by 0.2 eV or more. Most compounds, and interface energies, are unchecked. The calculated gaps are 0.11 to 0.14 eV under the measured ones in Hara's thesis (Kyoto University). So these values are this method's, and aren't known to be a real contact's.", "properties": {}}, "notes": ["on this polar face the barrier is rough, as the potential's slope in the semiconductor's middle is followed in a straight line to the face", "every interface is clean and at 0 K; the search lets the outer 3 to 4 Å of each crystal mix, which for a reactive metal can take up most or all of the contact, as that may be only 11 Å thick", "the search is short and can miss the lowest arrangement, and the barriers have no image lowering or band bending", "the k-mesh is shifted to leave out the zone's centre, so states at a band's very edge aren't sampled; a negative barrier means that the Fermi level lies in the band, and its size is rough", "VASP supplied the band edges' small steps from the k-mesh to the true extrema, and the spin–orbit shift", "the search could add or remove outer atoms, so the element that meets the contact needn't be the one that usually ends this face"], "caution": "Some of these results are doubtful; see the notes after them.", "electron_barrier_eV": 1.9, "hole_barrier_eV": 1.24, "hse06_band_gap_eV": 3.14, "interface_energy_J_per_m2": -2.17, "interface_energy_with_no_reservoir_J_per_m2": -1.36, "values_are": "means over the cells", "cells_without_a_result": 0, "barrier_standard_error_eV": 0.27, "barrier_standard_error_is": "from the 0.27 eV by which such a contact's cells usually scatter", "chemical_potentials_against_the_elements_eV": {"Si": -0.36, "C": -0.36, "Pt": 0.0}, "cells": [{"contact_face": "(111)", "contact_strains_percent": [-4.4, -4.4], "area_angstrom2": 24.6, "formula": "C24Pt20Si31", "electron_barrier_eV": 1.9, "hole_barrier_eV": 1.24, "interface_energy_J_per_m2": -2.17, "rough_electron_barrier_at_the_opposite_face_eV": 0.98, "k_mesh": [6, 6, 1], "largest_force_eV_per_angstrom": 0.069, "relaxation_settled": true, "thickest_mixed_layer_angstrom": 3.8, "contact_atoms": 20, "contact_atoms_over_3.6_angstrom_from_the_semiconductors": 0, "structure_from_the_learned_potential": {"lattice_angstrom": [[0.0, 5.327, 0.0], [-4.614, -2.664, 0.0], [-0.074, 0.864, 37.123]], "species": ["Si", "Pt", "Pt", "Pt", "Si", "Pt", "Pt", "Pt", "Si", "Si", "Si", "C", "C", "C", "Si", "Si", "Si", "C", "C", "C", "Si", "Si", "Si", "C", "C", "C", "Si", "Si", "Si", "C", "C", "C", "Si", "Si", "Si", "C", "C", "C", "Si", "Si", "Si", "C", "C", "C", "Si", "Si", "Si", "C", "C", "C", "Si", "Si", "Si", "C", "C", "C", "Si", "Si", "Si", "Pt", "Pt", "Pt", "Si", "Pt", "Pt", "Pt", "Si", "Pt", "Pt", "Pt", "Pt", "Pt", "Pt", "Pt", "Pt"], "cartesian_positions_angstrom": [[-4.644, 2.5, -14.941], [-0.02, 2.888, -14.393], [-2.676, 3.461, -14.056], [-1.975, 0.798, -14.022], [-4.617, -1.431, -12.753], [-2.724, 3.637, -11.265], [-1.888, 0.975, -11.251], [-4.611, 0.494, -11.207], [-4.612, -1.281, -9.736], [-1.236, 4.592, -9.723], [-3.382, 1.932, -9.719], [-4.614, -0.892, -7.888], [-1.537, 4.439, -7.873], [-3.078, 1.776, -7.87], [-4.614, 0.88, -7.24], [-1.542, 0.889, -7.239], [-3.072, 3.553, -7.238], [-1.539, 0.89, -5.354], [-3.074, -1.774, -5.354], [-4.614, 0.883, -5.354], [-4.613, -0.889, -4.717], [-1.537, 4.439, -4.718], [-3.077, 1.775, -4.719], [-4.614, -0.888, -2.836], [-1.538, 4.44, -2.836], [-3.076, 1.776, -2.836], [-3.076, 0.0, -2.205], [0.0, 0.0, -2.205], [-1.538, 2.664, -2.205], [-3.076, 0.0, -0.312], [0.0, 0.0, -0.312], [-1.538, 2.664, -0.312], [-4.614, -0.888, 0.312], [-1.538, 4.44, 0.312], [-3.076, 1.776, 0.312], [-4.614, -0.888, 2.199], [-1.538, 4.44, 2.199], [-3.076, 1.776, 2.199], [-1.538, 0.888, 2.83], [-3.076, -1.776, 2.83], [-4.614, 0.888, 2.83], [-1.535, 0.89, 4.724], [-3.075, -1.776, 4.724], [-4.615, 0.89, 4.724], [-4.609, -0.884, 5.352], [-1.541, 4.443, 5.352], [-3.075, 1.772, 5.352], [-4.606, -0.882, 7.236], [-3.075, 1.77, 7.238], [-1.545, -0.881, 7.238], [-4.613, 2.667, 7.859], [-1.537, 2.666, 7.858], [-3.077, 0.002, 7.907], [-4.614, 2.668, 9.73], [-1.537, 2.666, 9.729], [-3.078, 0.003, 9.843], [-1.501, 4.422, 10.413], [-3.074, 1.822, 10.417], [-0.04, 1.756, 10.424], [-1.081, 4.218, 12.721], [-3.034, 2.283, 12.73], [-0.401, 1.543, 12.736], [-3.048, 0.016, 13.18], [-4.396, 2.313, 15.205], [-1.759, 3.06, 15.241], [-3.71, -0.344, 15.379], [-1.672, 0.826, 15.919], [-3.174, 0.858, 17.868], [-0.844, 2.204, 17.846], [-3.151, 3.517, 17.856], [-0.845, 4.844, 17.833], [-3.934, -0.479, 20.366], [-1.651, 0.86, 20.347], [-3.913, 2.172, 20.266], [-1.636, 3.528, 20.378]]}, "structure_relaxed_in_r2scan": {"lattice_angstrom": [[0.0, 5.327, 0.0], [-4.614, -2.664, 0.0], [-0.147, 0.878, 37.141]], "species": ["Si", "Pt", "Pt", "Pt", "Si", "Pt", "Pt", "Pt", "Si", "Si", "Si", "C", "C", "C", "Si", "Si", "Si", "C", "C", "C", "Si", "Si", "Si", "C", "C", "C", "Si", "Si", "Si", "C", "C", "C", "Si", "Si", "Si", "C", "C", "C", "Si", "Si", "Si", "C", "C", "C", "Si", "Si", "Si", "C", "C", "C", "Si", "Si", "Si", "C", "C", "C", "Si", "Si", "Si", "Pt", "Pt", "Pt", "Si", "Pt", "Pt", "Pt", "Si", "Pt", "Pt", "Pt", "Pt", "Pt", "Pt", "Pt", "Pt"], "cartesian_positions_angstrom": [[-4.618, 2.441, -14.937], [-0.001, 2.83, -14.414], [-2.677, 3.476, -14.076], [-1.952, 0.799, -14.056], [-4.622, -1.455, -12.73], [-2.731, 3.655, -11.276], [-1.9, 0.99, -11.268], [-4.625, 0.493, -11.168], [-4.618, -1.28, -9.725], [-1.241, 4.618, -9.73], [-3.385, 1.958, -9.73], [-4.618, -0.891, -7.876], [-1.54, 4.444, -7.874], [-3.081, 1.781, -7.874], [-4.616, 0.887, -7.244], [-1.545, 0.891, -7.24], [-3.076, 3.555, -7.24], [-1.541, 0.891, -5.349], [-3.076, -1.773, -5.348], [-4.616, 0.887, -5.351], [-4.615, -0.886, -4.721], [-1.539, 4.442, -4.721], [-3.078, 1.777, -4.722], [-4.614, -0.888, -2.836], [-1.538, 4.44, -2.836], [-3.076, 1.776, -2.836], [-3.076, 0.0, -2.205], [0.0, 0.0, -2.205], [-1.538, 2.664, -2.205], [-3.076, 0.0, -0.312], [0.0, 0.0, -0.312], [-1.538, 2.664, -0.312], [-4.614, -0.888, 0.312], [-1.538, 4.44, 0.312], [-3.076, 1.776, 0.312], [-4.614, -0.888, 2.199], [-1.538, 4.44, 2.199], [-3.076, 1.776, 2.199], [-1.538, 0.888, 2.83], [-3.076, -1.776, 2.83], [-4.614, 0.888, 2.83], [-1.537, 0.891, 4.721], [-3.075, -1.777, 4.721], [-4.616, 0.892, 4.721], [-4.61, -0.884, 5.352], [-1.542, 4.444, 5.353], [-3.076, 1.773, 5.354], [-4.607, -0.881, 7.238], [-3.076, 1.772, 7.239], [-1.544, -0.88, 7.238], [-4.613, 2.667, 7.86], [-1.538, 2.668, 7.859], [-3.076, 0.004, 7.904], [-4.613, 2.669, 9.736], [-1.539, 2.67, 9.734], [-3.078, 0.006, 9.842], [-1.507, 4.427, 10.414], [-3.076, 1.82, 10.422], [-0.037, 1.762, 10.419], [-1.076, 4.227, 12.715], [-3.017, 2.288, 12.741], [-0.404, 1.536, 12.712], [-3.059, 0.013, 13.151], [-4.423, 2.326, 15.202], [-1.784, 3.077, 15.263], [-3.727, -0.327, 15.355], [-1.705, 0.834, 15.867], [-3.131, 0.858, 17.848], [-0.802, 2.199, 17.828], [-3.109, 3.517, 17.848], [-0.804, 4.852, 17.803], [-3.929, -0.516, 20.373], [-1.647, 0.826, 20.322], [-3.915, 2.137, 20.28], [-1.637, 3.493, 20.348]]}}], "notes_on_the_results": {"notes": ["in cell 1 none of the contact's atoms is clear of the semiconductor's, so the Fermi level is the reacted layer's, which needn't be a metal", "in its cell the two crystals have mixed, so the interface isn't abrupt: the barrier there is that of the mixed layer found, and not of the contact's own crystal and face, and the interface energy includes the heat of that reaction, as far as this thin cell and short search let it go", "the search could add or remove atoms at the chemical potentials given, as if from a reservoir, and the interface energy includes what that gained; had the two crystals been their only source, with pure elements left over, the same cells would give −1.36 J/m², or less if those elements reacted in turn"]}, "run_times": ["structure search with the learned potential PET-MAD, 7 runs (75 to 198 atoms): 344 to 907 s each on 16 vCPUs (AMD EPYC).", "r²SCAN relaxation in our DFT code (75 atoms): 121 s on 16 vCPUs (Intel Xeon).", "r²SCAN single point in our DFT code (75 atoms): 250 s on 16 vCPUs (Intel Xeon)."]}